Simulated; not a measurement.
{"formula": "Ge3Ir2Se3", "space_group": "R-3", "property": "spin–orbit splittings at the band edges", "method": {"name": "r²SCAN with spin–orbit coupling", "program": "dft", "known_error": "In our tests on 11 semiconductors with no atom heavier than tellurium, r²SCAN's split-off energies were typically 5% under the measured ones (in Carrier and Wei, arXiv:cond-mat/0403409), while its gaps are usually too narrow, and its spin splittings have had only one test against measurement (Sakano et al., arXiv:1205.3005)."}, "notes": ["The bands, and so the gap, were made self-consistent with spin–orbit coupling, with no atom moved.", "The crystal has an inversion, which with time reversal keeps every level twofold, so no band's spins are split."], "caution": "Some of these results are doubtful; see the notes after them.", "structure": {"cell": {"a": 12.154, "c": 14.968}, "sites": [["Ge", "18f", 0.01, 0.1718, 0.3402], ["Ge", "18f", 0.0614, 0.6048, 0.6069], ["Ir", "6c", 0, 0, 0.2532], ["Ir", "18f", 0.001, 0.4974, 0.749], ["Se", "18f", 0.0241, 0.187, 0.8344], ["Se", "18f", 0.051, 0.5965, 0.0967]], "relaxed_in": "r²SCAN", "starting_structure": "a calculated one from the Materials Project"}, "values": {"r²SCAN_gap_without_the_coupling_eV": 0.99, "r²SCAN_gap_with_the_coupling_eV": 0.99, "valence_top_at": "Γ", "conduction_bottom_at": "Γ", "valence_spin_splitting_meV": 0, "valence_spin_splitting_coefficient_α_eV_Å": 0, "conduction_spin_splitting_meV": 0, "conduction_spin_splitting_coefficient_α_eV_Å": 0}, "ground_state": {"method": "r²SCAN", "program": "dft", "energy_above_hull_meV_per_atom": 0, "magnetic_order": "none"}, "notes_on_the_results": {"notes": ["Without the coupling, the conduction edge at Γ has three levels within 149 meV. With it, the second pair of levels there lies 61 meV higher than the first, and the third 230 meV higher. The closest fit to one threefold level has a split-off energy of 143 meV, with the reverse of the coupling's sign in p orbitals. That doesn't count as a value, since without the coupling another level lies only 282 meV beyond them, and may be among those pairs.", "Without the coupling, the valence edge isn't a threefold level that lies clear of the other bands, so it gets no split-off energy.", "The remaining notes are on the crystal's structure and ground state.", "At its size, the gap in r²SCAN is typically 20 to 40% too narrow, by our tests, and can be under half the real one."]}, "run_times": {"this_property": ["r²SCAN+SOC single point with band energies (32 atoms, 32 k-points, with a search for the band edges over many further k-points): 56 s on 16 vCPUs (AMD EPYC)."]}}